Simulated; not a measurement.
{"formula": "CsKCl2F2", "space_group": "I4mm", "property": "effective masses", "method": {"name": "r²SCAN without spin–orbit coupling or phonons, as the bare bands' conductivity masses, averaged over each edge's carriers at 300 K", "program": "The DFT code and BoltzTraP2 26.3.1", "known_error": "We have no test on bands as narrow as its holes', whose masses depend strongly on the functional, and whose real carriers often hop as small polarons, while in our tests the electrons' masses of 12 semiconductors were 8% off HSE06's."}, "notes": ["A carrier's mass is the harmonic mean over directions.", "The distance to the next band is the least at one k-point, among the states within 0.1 eV of the edge.", "Values are capped at 50 mₑ. A heavier mass is only rough, and the interpolation's noise can make it far too light.", "Coordinates of k are in the reciprocal axes of the conventional cell.", "The remaining notes are on the crystal's structure and ground state.", "The gap of a halide in r²SCAN is typically 25 to 35% too narrow, by our tests."], "caution": "Some of these results are doubtful; see the notes after them.", "structure": {"cell": {"a": 4.015, "c": 19.171}, "sites": [["Cs", "2a", 0, 0, 0], ["K", "2a", 0, 0, 0.3359], ["Cl", "2a", 0, 0, 0.6184], ["Cl", "2a", 0, 0, 0.728], ["F", "2a", 0, 0, 0.4669], ["F", "2a", 0, 0, 0.8422]], "relaxed_in": "r²SCAN", "starting_structure": "a calculated one from the Open Quantum Materials Database"}, "values": {"electron_mass_mₑ": 2.9, "electron_masses_by_direction_mₑ": {"in the ab plane": 5.5, "along c": 1.4}, "electron_density_of_states_mass_mₑ": 2.8, "effective_density_of_conduction_states_at_300_K_per_cm3": 1.2e+20, "conduction_bottom_at": "zone-boundary point k = (0, 0, 1)", "distance_to_the_next_conduction_band_eV": 2.75, "hole_mass_mₑ": 3.1, "hole_masses_by_direction_mₑ": {"in the ab plane": 2.1, "along c": "over 50"}, "hole_density_of_states_mass_mₑ": 7.9, "effective_density_of_valence_states_at_300_K_per_cm3": 5.5e+20, "valence_top_at": "zone-boundary point k = (0.5, 0.5, 0)", "distance_to_the_next_valence_band_eV": 0.0}, "ground_state": {"method": "r²SCAN", "program": "dft", "energy_above_hull_meV_per_atom": 23, "magnetic_order": "none"}, "notes_on_the_results": {"notes": ["Holes, whose edge lies at the zone-boundary point k = (0.5, 0.5, 0): 2.08 mₑ in the ab plane and 52 along c, with a harmonic mean of 3.06. Their density-of-states mass, with all bands and valleys, is 7.87 mₑ. At the edge's own wavevector, the next band lies 0.02 eV lower. Among the states within 0.1 eV of the edge, that vertical distance falls to zero.", "HSE06 puts the valence top at zone-boundary point k = (0.5, 0, 0.5), so the holes' masses may differ from these."]}, "run_times": {"this_property": ["r²SCAN single point with band energies, 3 runs (6 atoms, 64 k-points): from 19 s (bands at 48 k-points) to 34 s (bands at 249 k-points) on 4 vCPUs (Intel Xeon), summing to 87 s.", "r²SCAN single point with band energies, 2 runs (6 atoms, 64 k-points, bands at 320 k-points): 16 to 18 s each on 16 vCPUs (Intel Xeon).", "BoltzTraP2, band interpolation and Boltzmann transport (6 atoms, 6 bands, 512 irreducible k-points): 8 s on 4 vCPUs (Intel Xeon).", "Together these used 15 vCPU-minutes."]}}